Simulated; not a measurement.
{"step": "CH2NH* → CH2N* + H*", "face": "NiAl(110)", "about": "Part of a network of reactions for the thermal atomic layer deposition of NiAl on itself. The slab was cut from the crystal at rev-vdW-DF2's lattice (a = 2.881 Å), and is 6.2 Å thick, with its lowest 50% of atoms held and Al and Ni outermost. In rev-vdW-DF2 it had the lowest surface energy of 8 endings of 5 low-index faces that aren't polar, each in its smallest cell, at chemical potentials midway between those of the film's equilibria with its two neighbouring solids. In rev-vdW-DF2's tests of this slab with Cl, CO and an adatom, a finer k-mesh than the energies' moved an energy of adsorption by up to 0.02 eV (1.2%), a wider cell (where the site was the same) by 0.01 eV (1.1%), and more held layers by 0.04 eV (2.9%), where the percentages are of those energies' mean size.", "method": "Plane-wave PAW DFT in our DFT code. rev-vdW-DF2 made the structures and vibrations, from starts that learned potentials proposed, and r²SCAN+rVV10, optB88-vdW and RPBE are single points on those structures. optB88-vdW is close kin to rev-vdW-DF2, so their agreement shows little, and RPBE has no dispersion, so it binds large fragments too weakly. A star marks what is adsorbed. Each fragment is alone in its cell on a clean face, where a film that grows is crowded and rough. Energies are electronic, with no zero-point energy unless they say so. The slab is Al32Ni32, with its lowest 32 atoms held, in a cell of 0.94 nm² by 22.5 Å, with a dipole correction. Its k-mesh is 2×2 shifted for structures and 3×3 for energies, which are extrapolated from a Gaussian smearing of 0.2 eV. Each energy had a search for lower electronic states. rev-vdW-DF2's also tested for a magnet, and the other methods have spin only where it found one. Wavenumbers are with the slab held still, so by the reduced mass the stretch of a bond to one of its atoms is too low, by up to about half where that atom is much the lighter. Reactants and products are each at their lowest found, and apart, from runs that aren't among those timed here. Free molecules and solids were relaxed in rev-vdW-DF2 too, in cells and meshes of their own, and each method has one cutoff for them and the slab. Atoms count as bonded within 1.22 times the sum of their covalent radii plus 0.1 Å, and hollows of different stacking aren't told apart.", "search": "The learned potential PET-MAD began 18 scans and 40 guesses with the bonds half made, and refined the lowest, which it also tried at 24 other places. Another learned potential climbed from 32 copies of the lowest tops. DFT tried 2 of the lowest paths, and a lower one may exist. Moves between sites and conformers are taken to be faster than the step. One calculator jumped between all these structures, which is the likely cause of any warning on its trajectory's energy.", "known_errors": ["Against 15 barriers of small molecules on Ru, Rh, Ir and NiAl, derived from measurements (three are those of functionals that match molecular beams, one of them RPBE), the mean absolute error was 0.41 eV (46% of the mean size) in rev-vdW-DF2, 0.50 (55%) in r²SCAN+rVV10, 0.35 (39%) in optB88-vdW and 0.16 (18%) in RPBE. On average rev-vdW-DF2 put the 7 from the gas 0.56 eV (77%) too low, the 5 splittings on the surface 0.29 eV (31%) too low and the 3 recombinations 0.28 eV (22%) too high. In rev-vdW-DF2, 29 differences between them of over 0.2 eV (0.87 on average) were 58% off, and 86% had the right sign. So rev-vdW-DF2 missed our pass mark (0.2 eV and 25%, with differences under 50% off and 85% right in sign). RPBE met it. Trends between faces are barely tested. No measured case had a halogen, a precursor or a large ligand, or was on Mo or a silicide.", "A random 162 steps were searched again on PET-MAD alone, about three times as hard and from another seed. In rev-vdW-DF2 its top was over 0.1 eV lower (about 14% of a typical barrier) in 24, and that much higher in 11. Only 10 of the lower ones were converged saddles that lead to the products, and those were at most 0.5 eV lower.", "As a test of the program alone, VASP made r²SCAN+rVV10 single points on the same structures for 1099 steps of smaller fragments without spin. Its barriers differed from our DFT code's by a mean 0.004 eV (0.6% of their mean size), and by at most 0.03."], "outcome": "The top is a saddle that was converged on DFT's forces, with a negative curvature along its mode. DFT relaxations from its two sides gave the structures before and after it. Those could stop at 0.05 eV/Å, so either may be a shelf and no true minimum.", "top_above_the_reactants_eV": {"rev-vdW-DF2": 0.97, "r²SCAN+rVV10": 0.96, "optB88-vdW": 1.09, "RPBE": 1.07, "range": "0.13 eV, 13% of their mean size (0.13 eV without RPBE)"}, "top_above_the_free_molecule_eV": {"rev-vdW-DF2": -0.21, "r²SCAN+rVV10": -0.43, "optB88-vdW": -0.13, "RPBE": 0.71, "range": "1.14 eV, 308% of their mean size (0.30 eV without RPBE)", "signs": "differ, but only by RPBE's"}, "reaction_energy_eV": {"rev-vdW-DF2": -0.32, "r²SCAN+rVV10": -0.43, "optB88-vdW": -0.26, "RPBE": -0.25, "range": "0.18 eV, 57% of their mean size (0.17 eV without RPBE)", "signs": "agree"}, "rates": {"about": "By transition-state theory, at kT/h over the highest in free energy of the top and the two sides, with no tunnelling, diffusion or count of equivalent paths. Where two fragments meet, a constant is per site, and is to be multiplied by both coverages. The adsorbate's atoms vibrate harmonically on a rigid slab, with imaginary modes and those under 50 cm⁻¹ raised to that, which understates the entropy of what is loosely bound.", "°C": [200, 300, 400], "forward": {"rev-vdW-DF2_zero_point_change_to_the_top_eV": -0.18, "rev-vdW-DF2_prefactor_over_the_top_at_300_°C_per_s": "1.9e+13", "log10_rate_constant_per_s": {"rev-vdW-DF2": [4.7, 6.3, 7.4], "r²SCAN+rVV10": [4.9, 6.5, 7.5], "optB88-vdW": [3.5, 5.3, 6.5], "RPBE": [3.7, 5.4, 6.7], "range": [1.4, 1.2, 1.0], "range_without_RPBE": [1.4, 1.2, 1.0]}}, "backward": {"rev-vdW-DF2_zero_point_change_to_the_top_eV": -0.03, "rev-vdW-DF2_prefactor_over_the_top_at_300_°C_per_s": "1.4e+13", "log10_rate_constant_per_s": {"rev-vdW-DF2": [-0.4, 2.0, 3.7], "r²SCAN+rVV10": [-1.3, 1.2, 3.1], "optB88-vdW": [-1.0, 1.6, 3.3], "RPBE": [-0.6, 1.8, 3.6], "range": [0.9, 0.8, 0.6], "range_without_RPBE": [0.9, 0.8, 0.6]}}, "from_the_gas": {"about": "Of an ideal gas that is trapped at every collision, and then either leaves or takes this step, on 15 sites a nm².", "collisions_per_site_and_s_at_10_Pa": [15000.0, 14000.0, 13000.0], "log10_chance_per_collision": {"rev-vdW-DF2": [-1.3, -1.8, -2.0], "r²SCAN+rVV10": [0.0, -0.2, -0.6], "optB88-vdW": [-2.2, -2.5, -2.7], "RPBE": [-11.0, -9.8, -8.9], "range": [11.0, 9.6, 8.3], "range_without_RPBE": [2.2, 2.3, 2.1]}}}, "in_rev-vdW-DF2": {"apart": {"CH2NH*": "C to 1 Al; N to 1 Al and 1 Ni", "CH2N*": "C to 1 Ni; N to 2 Al and 1 Ni", "H*": "H to 1 Al and 2 Ni"}, "along_the_path": {"before": {"eV_against_the_top_on_the_structures_mesh": -0.88, "parting_N4–H5_Å": 1.03, "bonded": "C to 1 Ni; N to 1 Al and 1 Ni"}, "top": {"eV_against_the_top_on_the_structures_mesh": 0.0, "parting_N4–H5_Å": 1.49, "bonded": "C to 1 Ni; N to 1 Al and 2 Ni; H to 1 Ni"}, "after": {"eV_against_the_top_on_the_structures_mesh": -1.11, "parting_N4–H5_Å": 3.06, "bonded": "C to 1 Ni; N to 1 Al and 2 Ni; H to 1 Al and 2 Ni"}}, "at_the_top": {"bonds_to_the_slab_Å": {"C1–Ni(s)": [2.04], "N4–Al(s)": [1.89], "N4–Ni(s)": [2.04, 2.04], "H5–Ni(s)": [1.52]}, "own_bonds_Å": {"C1–H2": 1.1, "C1–H3": 1.09, "C1–N4": 1.37}, "bader_charge_e": -0.86, "bader_charges_e": {"C1": 0.32, "H2": 0.04, "H3": 0.05, "N4": -1.34, "H5": 0.07}, "work_function_eV": {"clean": 4.89, "with_it": 4.42}, "d_band_centre_of_the_bonded_atoms_when_clean_eV": -1.53, "largest_move_of_a_slab_atom_Å": 0.23, "wavenumbers_cm-1": "1056i 168 240 319 337 409 499 676 898 1102 1220 1447 1799 2969 3056", "structure_Å": "C1 0.00 0.00 1.93; H2 0.92 -0.33 2.43; H3 -0.93 -0.18 2.48; N4 0.06 1.11 1.13; H5 1.32 1.84 1.45; Ni(s) -0.19 -0.55 -0.03; Al(s) -1.21 1.97 0.02; Ni(s) 1.54 1.87 -0.05"}}, "notes": ["No barrier was sought between the gas and its adsorbed state."], "run_times": ["a search for a fragment's poses with the learned potential PET-MAD (69 atoms): 107 s on 16 vCPUs (AMD EPYC).", "a search for a step's saddles with the learned potential PET-MAD (69 atoms): 677 s on 16 vCPUs (AMD EPYC).", "rev-vdW-DF2 search for a saddle and its ends in our DFT code, with the learned potential PET-MAD choosing the steps (69 atoms): 385 s on 16 vCPUs (AMD EPYC).", "rev-vdW-DF2 relaxation of a slab in our DFT code (64 atoms): 23 s on 16 vCPUs (AMD EPYC).", "rev-vdW-DF2 single point on a slab in our DFT code, with a search for lower electronic states, 3 runs (64 to 69 atoms): 11 to 208 s each on 16 vCPUs (AMD EPYC).", "r²SCAN+rVV10 single point on a slab in our DFT code, with a search for lower electronic states, 2 runs (64 to 69 atoms): 71 to 106 s each on 16 vCPUs (AMD EPYC).", "optB88-vdW single point on a slab in our DFT code, with a search for lower electronic states, 2 runs (64 to 69 atoms): 18 to 33 s each on 16 vCPUs (AMD EPYC).", "RPBE single point on a slab in our DFT code, with a search for lower electronic states, 2 runs (64 to 69 atoms): 17 to 26 s each on 16 vCPUs (AMD EPYC).", "searches for saddles and their ends with a learned potential, and not DFT (69 atoms): 13 s on one shared H100.", "rev-vdW-DF2 force constants of an adsorbate by finite differences in our DFT code (69 atoms): 314 s on 16 vCPUs (AMD EPYC)."]}